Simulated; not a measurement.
{"formula": "Mn3Fe", "space_group": "Amm2", "property": "relaxed structure and formation energy", "method": {"name": "r²SCAN", "program": "dft", "known_error": "On magnetic metals in our tests, it missed measured formation enthalpies by 0.08 eV per atom and volumes by 2% on average. Its competing phases and elements may have used any of our builds. Put on one zero, their energies agreed within 0.13 meV per atom in nine of ten, but about one magnetic run in fifty ended in another state."}, "notes": ["A learned potential took the relaxation's first steps, and DFT finished it. No distortion of lower symmetry was looked for, except any that an order of spins or orbitals brings, so the crystal may be unstable against one.", "The hull is built from a list of measured and predicted phases of these elements, in the same method. Most of those were relaxed by a learned potential and then loosely by DFT, which in a few left the potential's cell as it was.", "In our tests the cohesive energies of 22 transition metals missed by 0.4 eV per atom on average, and a compound carries its elements' errors in proportion.", "The states at the Fermi level are averaged over about 0.1 eV.", "A label such as Mn1 counts that element's sites, in the structure's order.", "The formation energy is relative to antiferromagnetic δ-Mn (lower in r²SCAN than its usual form) and ferromagnetic bcc Fe.", "r²SCAN puts the magnetic metals Cr, Fe and Co too low in energy beside many of their compounds, so one that has been made can seem unstable, most of all where that element is among its competing phases. In our tests, the formation energies of CoSb, Co₂P, Zr₂Co, HfCo₂, FeGe, FeSi and Cr₃Si lay about 0.1 to 0.2 eV per atom above measured ones, but those of Pt's alloys with Cr or Fe (CrPt₃, FePt, FePt₃ and Fe₃Pt) lay about as far below.", "r²SCAN can give a metal moments that are too large, or that the real one lacks, and can choose the wrong order.", "r²SCAN's large moments on Mn made several metals' volumes over 5% too large in our tests."], "caution": "Some of these results are doubtful; see the notes after them.", "structure": {"cell": {"a": 8.544, "b": 2.651, "c": 4.699}, "sites": [["Mn", "2a", 0, 0, 0], ["Mn", "4c", 0.2605, 0, 0.3673], ["Fe", "2b", 0.5, 0, 0.0431]], "relaxed_in": "r²SCAN", "before_relaxation": {"source": "a calculated one from the Alexandria database", "space_group": "P-6m2", "cell": {"a": 2.479, "c": 7.97}, "sites": [["Mn", "1a", 0, 0, 0], ["Mn", "2h", "1/3", "2/3", 0.2522], ["Fe", "1b", 0, 0, 0.5]]}}, "values": {"formation_energy_eV_per_atom": 0.15, "energy_above_hull_meV_per_atom": 150, "cohesive_energy_eV_per_atom": 3.44, "band_gap_eV": 0.0, "states_at_fermi_level_per_eV_per_atom": 0.96, "unenhanced_sommerfeld_coefficient_mJ_per_K2_per_mol_of_atoms": 2.26, "density_g_per_cm3": 6.89, "volume_Å3_per_atom": 13.3, "magnetic_order": "antiferromagnetic", "kind_of_order_is_decided_in_this_method": true, "net_moment_μB_per_formula_unit": 0.0, "dimensions_of_bonding": 3, "is_polar": true, "nearest_neighbours_Å": {"Mn–Fe": 2.55, "Mn–Mn": 2.65}, "neighbours": {"Mn1": "12 Mn at 2.65 to 2.82 Å [anticuboctahedron]", "Mn2": "3 Fe (1 at 2.55 and 2 at 2.57 Å) and 9 Mn at 2.65 to 2.82 Å [anticuboctahedron]", "Fe": "6 Mn (2 at 2.55 and 4 at 2.57 Å) and 6 Fe (2 at 2.65 and 4 at 2.70 Å) [anticuboctahedron]"}, "lowest_mixture_of_other_formulas": [{"formula": "Mn", "share_of_atoms": 0.75}, {"formula": "Fe", "share_of_atoms": 0.25}], "energy_above_that_mixture_meV_per_atom": 150}, "notes_on_the_results": {"notes": ["The crystal's relaxation began in space group P-6m2 with 4 atoms in the primitive cell, and didn't keep that symmetry.", "Another structure of this formula, one built by analogy with a form of FeNi₃, in space group P4/mmm, lies 101 meV per atom below the crystal. That structure has a formation energy of 0.049 eV per atom and 13.1 Å³ per atom, and is listed with 4 atoms in its primitive cell. On its own mesh of k-points, that structure's gap is zero in r²SCAN."]}, "run_times": {"relaxation_and_ground_state": ["The learned potential PET-OMat, first guess at the structure, which DFT may not use (4 atoms): 10 s on 4 vCPUs (AMD EPYC).", "r²SCAN single point, 2 runs (4 atoms, spin-polarised): 48 s (243 k-points) and 81 s (980 k-points, light settings) on 4 vCPUs.", "r²SCAN relaxation, 2 runs (4 atoms, spin-polarised): 22 s (980 k-points, 5 steps) and 31 s (1,125 k-points, 10 steps) on 4 vCPUs.", "r²SCAN relaxation, 4 runs (spin-polarised): from 15 s (8 atoms, 588 k-points, 6 steps) to 35 s (8 atoms, 360 k-points, 8 steps) on 16 vCPUs, summing to 92 s.", "r²SCAN single point, 25 runs (spin-polarised, light settings): from 8 s (4 atoms, 676 k-points) to 31 s (8 atoms, 392 k-points) on 4 vCPUs, summing to 6.0 min.", "r²SCAN single point (8 atoms, 832 k-points, spin-polarised): 13 s on 16 vCPUs (AMD EPYC).", "r²SCAN single point with band energies (8 atoms, 832 k-points, bands at 366 k-points, spin-polarised): 19 s on 16 vCPUs (AMD EPYC).", "Together these used 70 vCPU-minutes."]}}